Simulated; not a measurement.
{"film": "amorphous CaMgSi₂O₆", "guest": "Zr", "method": "Plane-wave PAW DFT in our DFT code, at Γ, in fixed periodic cells with one added atom of the guest. Many starts were proposed by a learned potential, and r²SCAN found every structure here, with a cutoff of 330 eV, coarse grids and a held total spin. Energies are single points at those structures, with a free spin and the program's search for lower electronic states, in r²SCAN, r²SCAN+rVV10 and PBEsol at 570 eV, and in HSE06 and DD-PBE0 at 510 eV. (The cutoffs are smooth, and the program's warnings quote their upper ends, 10% higher.) Another method may prefer another site, spin or path than r²SCAN's. DD-PBE0 is PBE0 with 1/ε∞ of exact exchange, here 0.38. A full shell with a wide gap was tested for a magnetic state only in r²SCAN. There is no spin–orbit coupling, and no thermal or zero-point term. A cell's highest filled and lowest empty Kohn–Sham levels are given where they lie at the guest, shifted for its images, which can put them outside the gap.", "cells": "The film is modelled by 6 periodic cells, with no surface, which were chosen from 8 for a low energy, a wide gap and few dangling bonds. First the learned potential PET-MAD-S 1.6 quenched them from the melt at a median rate of about 70 K/ps, with springs to keep hot anions from pairing. r²SCAN, in an earlier build of our DFT code, then aged each by keeping whichever of over 100 local disturbances lowered it, and r²SCAN+rVV10 relaxed it to zero stress. This record uses 2 of them.", "check_against_measurements": "We found no measured energy of solution or charge level to check these against. Ten ions' bonds in silica, two silicate glasses and As₂Se₃ were a mean of 3.7% from those in X-ray absorption, and mostly too long, which missed our mark of 3%. The measured ions have compensating charges nearby, which these lack, and six are in a glass of another composition.", "known_errors": "Cells scatter by a median 0.14 eV, and in 10 trials another seed's first search moved the stablest energy by a mean of 0.15 eV (each about 6% of a typical one), and at worst by 0.65 eV. In cells four times as large, 9 energies at charge +1 moved by a mean of 0.02 eV (about 1%), 16 at +2 by 0.10 eV (2%), and 10 at higher charges by 0.25 eV (5%), and at worst by 0.53 eV. About a tenth of charged sites have a potential that is centred away from the guest, and can be further off. VASP's r²SCAN, at the same structures, differed from 21 energies of solution by a mean of 0.04 eV (1.5%). A search twice as hard found a site over 0.1 eV lower for 16 of 81 charges, and ended that much higher for 3. Real films have rarer and deeper sites, and other defects, than a few small cells do, and their density may differ.", "film_alone": {"atoms_in_a_cell": {"Ca": 11, "Mg": 11, "O": 66, "Si": 22}, "density_g_per_cm3": 2.88, "r²SCAN_permittivity_at_Γ_as_a_median_of_three_cells": {"static": 7.91, "optical": 2.63}, "gap_at_Γ_eV": {"r²SCAN": 4.8, "r²SCAN+rVV10": 4.7, "PBEsol": 4.13, "HSE06": 5.9, "DD-PBE0": 7.95}}, "definitions": "An energy of solution is that of moving one atom from its own crystal (hcp Zr, relaxed in each semilocal method on a dense mesh), or from the vacuum, to the lowest site found in a cell. Any electrons go to or from the middle of that method's gap. A real contact sets another Fermi level, and each eV higher adds the charge × 1 eV, so a negative energy needn't mean that the metal dissolves. A charge is the whole cell's, and needn't be the guest's oxidation state. Its images are corrected by Kumagai and Oba's scheme. Charges from 0 to +4 were tried. A learned potential relaxed over 100 starts in a cell, in its voids and its bonds, and at each charge r²SCAN relaxed the lowest few and some others. In cell 1 r²SCAN also started from low sites found there for Sn and Cu. In cell 2 r²SCAN also started from low sites found there for Pt, Pb and Hf. The guest replaces no atom, so a slow reaction with the film could end lower. A charge has values only if r²SCAN leaves no loose electron, hole or spin in the film in at least half of the cells, though the film's own bonds may take up or give a pair of electrons. A level under 0 or over the gap lies in a band. Two of the film's atoms count as bonded up to 0.33 Å over their covalent radii's sum, unless both are Si, Ge, B or P and they share two or more N, O or C neighbours. A bond is listed as broken or made only if their distance also changes by over 0.5 Å, and a metal's contacts with metals, Si or Ge aren't listed.", "stablest_charge_at_mid-gap": {"r²SCAN": "+4", "r²SCAN+rVV10": "+4", "PBEsol": "+4", "HSE06": "+4", "DD-PBE0": "+4"}, "its_mean_energy_of_solution_eV": {"from_its_crystal": {"r²SCAN": -3.3, "r²SCAN+rVV10": -3.6, "PBEsol": -3.17}, "from_the_free_atom": {"r²SCAN": -8.97, "r²SCAN+rVV10": -9.56, "PBEsol": -9.96, "HSE06": -10.09, "DD-PBE0": -11.13}}, "references'_moments_μB": {"the_free_atom": 4.0}, "mean_charge_levels_over_the_valence_edge_eV": {"r²SCAN": {"+4/+2": 3.01, "+2/0": 3.5}, "r²SCAN+rVV10": {"+4/+2": 2.96, "+2/0": 3.49}, "PBEsol": {"+4/+2": 2.55, "+2/0": 3.16}, "HSE06": {"+4/+3": 3.94, "+3/+2": 3.97, "+2/0": 4.32}, "DD-PBE0": {"+4/+3": 5.15, "+3/+2": 5.53, "+2/0": 5.59}}, "methods_agree_on": {"the_stablest_charge": true, "the_sign_from_its_crystal": true, "the_sign_from_the_free_atom": true}, "by_charge": {"0": {"mean_from_its_crystal_eV": {"r²SCAN": 0.12, "r²SCAN+rVV10": -0.09, "PBEsol": -0.02}, "mean_from_the_free_atom_eV": {"r²SCAN": -5.55, "r²SCAN+rVV10": -6.05, "PBEsol": -6.81, "HSE06": -5.35, "DD-PBE0": -5.18}, "r²SCAN_lowest_sites": {"cell 1": {"from_its_crystal_eV": 0.22, "film's_bonds_changed": {"broken": {"Ca–O": 10, "Mg–O": 3, "Si–O": 3}, "made": {"Ca–O": 5, "Mg–O": 4, "Si–O": 1}}, "neighbours_Å": "O 2.05, O 2.07, O 2.08, O 2.31, O 2.35, O 2.48, O 2.50", "guest's_Bader_charge_e": 2.32, "cell's_moment_μB": 0, "highest_filled_level": {"over_the_film's_valence_edge_eV": 3.25, "share_on_the_guest": 0.19}, "atoms_within_3.6_Å_of_the_guest_xyz": "O -0.54 -1.95 -0.33; O 1.76 -0.65 0.86; O 0.22 1.58 1.34; O -0.95 0.51 -2.04; O -0.90 -0.70 2.05; O 1.24 -0.73 -2.03; O -2.45 0.36 0.32; Si 1.10 2.52 0.16; Mg 1.09 0.06 2.67; Mg 2.20 -1.85 -0.69; Si -0.13 -0.69 -2.88; Si -2.29 0.15 1.92; Mg -0.63 -2.85 1.45; Ca -2.74 -1.34 -1.27; Si -1.16 2.16 -2.58; O -1.81 2.84 -1.25"}, "cell 2": {"from_its_crystal_eV": 0.02, "film's_bonds_changed": {"broken": {"Ca–O": 2, "Mg–O": 4, "Si–O": 4}, "made": {"Mg–O": 5, "Si–O": 1}}, "neighbours_Å": "O 1.99, O 2.00, O 2.06, O 2.25, O 2.42, O 2.46, Si 2.65", "guest's_Bader_charge_e": 2.53, "cell's_moment_μB": 0, "atoms_within_3.6_Å_of_the_guest_xyz": "O -0.02 -1.07 -1.68; O 1.98 -0.17 -0.22; O -1.03 1.21 1.30; O -0.23 -1.73 1.42; O 0.08 2.18 -1.07; O -2.14 -1.14 -0.41; Si -1.47 1.75 -1.33; Si -1.69 -1.08 -2.04; O 1.62 0.71 2.70; Si -2.10 0.86 2.49; Mg -1.99 -2.69 0.79; Si -0.71 -1.68 3.00; Si 3.51 0.22 -0.16"}}}, "+1": {"mean_from_its_crystal_eV": {"r²SCAN": -0.9, "r²SCAN+rVV10": -1.15, "PBEsol": -0.93}, "mean_from_the_free_atom_eV": {"r²SCAN": -6.57, "r²SCAN+rVV10": -7.1, "PBEsol": -7.72, "HSE06": -6.65, "DD-PBE0": -6.79}, "r²SCAN_lowest_sites": {"cell 1": {"from_its_crystal_eV": -0.76, "charge_correction_in_that_eV": 0.33, "film's_bonds_changed": {"broken": {"Ca–O": 7, "Mg–O": 3, "Si–O": 3}, "made": {"Ca–O": 5, "Mg–O": 4, "Si–O": 1}}, "neighbours_Å": "O 2.00, O 2.06, O 2.12, O 2.29, O 2.31, O 2.42, O 2.45", "guest's_Bader_charge_e": 2.45, "cell's_moment_μB": 1.0, "guest's_Hirshfeld_moment_μB": 0.24, "highest_filled_level": {"over_the_film's_valence_edge_eV": 2.17, "share_on_the_guest": 0.19}, "lowest_empty_level": {"over_the_film's_valence_edge_eV": 3.62, "share_on_the_guest": 0.24}, "atoms_within_3.6_Å_of_the_guest_xyz": "O -0.59 -1.89 -0.30; O 1.77 -0.61 0.85; O 0.33 1.64 1.31; O -0.90 0.58 -2.03; O -0.84 -0.63 2.06; O 1.23 -0.69 -1.97; O -2.39 0.42 0.34; Si 1.26 2.53 0.20; Si -0.12 -0.65 -2.87; Mg 1.14 0.04 2.71; Mg 2.24 -1.84 -0.68; Si -2.25 0.22 1.95; Mg -0.67 -2.77 1.50; Ca -2.77 -1.30 -1.26; Si -1.08 2.22 -2.59"}, "cell 2": {"from_its_crystal_eV": -1.03, "charge_correction_in_that_eV": 0.17, "film's_bonds_changed": {"broken": {"Ca–O": 4, "Mg–O": 7, "Si–O": 3}, "made": {"Ca–O": 3, "Mg–O": 8, "Si–O": 2, "Si–Si": 1}}, "neighbours_Å": "O 1.93, O 2.26, O 2.28, O 2.29, O 2.33, O 2.35, O 2.88", "guest's_Bader_charge_e": 2.19, "cell's_moment_μB": 1.0, "guest's_Hirshfeld_moment_μB": 0.74, "highest_filled_level": {"over_the_film's_valence_edge_eV": 3.81, "share_on_the_guest": 0.67}, "atoms_within_3.6_Å_of_the_guest_xyz": "O 1.54 0.76 -0.88; O -1.91 1.18 -0.16; O -0.71 -1.06 -1.89; O -1.04 -1.92 0.68; O 0.74 1.12 1.91; O 1.60 -1.54 0.79; O -1.96 0.06 2.11; Mg 0.60 -2.97 -0.16; Si -1.65 -1.56 2.15; Si 1.70 2.37 1.43; Si -2.20 -0.56 -2.32; Si -2.90 1.01 1.16; O -0.86 2.74 -1.83; Si 3.16 0.99 -0.89; Si -2.19 1.84 -1.90"}}}, "+2": {"mean_from_its_crystal_eV": {"r²SCAN": -2.08, "r²SCAN+rVV10": -2.38, "PBEsol": -2.21}, "mean_from_the_free_atom_eV": {"r²SCAN": -7.75, "r²SCAN+rVV10": -8.34, "PBEsol": -9.0, "HSE06": -8.08, "DD-PBE0": -8.41}, "r²SCAN_lowest_sites": {"cell 1": {"from_its_crystal_eV": -1.61, "charge_correction_in_that_eV": 0.92, "film's_bonds_changed": {"broken": {"Ca–O": 8, "Mg–O": 1, "Si–O": 3}, "made": {"Ca–O": 4, "Mg–O": 4, "Si–O": 2}}, "neighbours_Å": "O 2.02, O 2.09, O 2.12, O 2.27, O 2.34, O 2.35, O 2.50", "guest's_Bader_charge_e": 2.58, "cell's_moment_μB": 0, "highest_filled_level": {"over_the_film's_valence_edge_eV": 0.63, "share_on_the_guest": 0.06}, "lowest_empty_level": {"over_the_film's_valence_edge_eV": 3.85, "share_on_the_guest": 0.46}, "atoms_within_3.6_Å_of_the_guest_xyz": "O 1.72 -0.60 0.87; O -0.37 -2.04 -0.23; O 0.23 1.85 1.02; O -0.83 -0.70 1.99; O 1.11 -0.79 -1.90; O -1.07 0.43 -2.05; O -2.46 0.29 0.33; Mg 1.84 -2.18 -0.45; Si -0.23 -0.81 -2.83; Si 1.31 2.65 -0.01; Si -2.28 0.04 1.93; Mg 1.35 -0.24 2.85; Mg -0.64 -2.84 1.58; Ca -2.83 -1.39 -1.24; O -1.80 2.83 -1.22"}, "cell 2": {"from_its_crystal_eV": -2.55, "charge_correction_in_that_eV": 0.74, "film's_bonds_changed": {"broken": {"Ca–O": 4, "Mg–O": 7, "Si–O": 4}, "made": {"Ca–O": 2, "Mg–O": 9, "Si–O": 2, "Si–Si": 1}}, "neighbours_Å": "O 1.93, O 2.11, O 2.12, O 2.14, O 2.19, O 2.23", "guest's_Bader_charge_e": 2.74, "cell's_moment_μB": 0, "lowest_empty_level": {"over_the_film's_valence_edge_eV": 4.08, "share_on_the_guest": 0.32}, "atoms_within_3.6_Å_of_the_guest_xyz": "O 1.51 0.81 -0.88; O -1.73 1.19 0.22; O -0.71 -0.84 -1.81; O -1.16 -1.59 0.83; O 0.70 1.05 1.79; O 1.53 -1.45 0.73; Si 1.62 2.37 1.42; Si -2.25 -0.48 -2.24; Si -1.74 -1.40 2.33; O -2.18 0.19 2.56; Si -2.91 1.07 1.37; O -0.91 2.72 -1.84; Si 3.14 1.09 -0.88; Mg 1.23 -3.24 -0.12; Si 3.17 -1.46 0.65"}}}, "+3": {"mean_from_its_crystal_eV": {"r²SCAN": -2.63, "r²SCAN+rVV10": -2.9, "PBEsol": -2.35}, "mean_from_the_free_atom_eV": {"r²SCAN": -8.3, "r²SCAN+rVV10": -8.86, "PBEsol": -9.14, "HSE06": -9.1, "DD-PBE0": -9.96}, "r²SCAN_lowest_sites": {"cell 1": {"from_its_crystal_eV": -2.42, "charge_correction_in_that_eV": 1.57, "film's_bonds_changed": {"broken": {"Ca–O": 10, "Mg–O": 1}, "made": {"Ca–O": 10}}, "neighbours_Å": "O 2.13, O 2.13, O 2.20, O 2.25, O 2.27, O 2.31, O 2.58", "guest's_Bader_charge_e": 2.2, "cell's_moment_μB": 1.0, "guest's_Hirshfeld_moment_μB": 0.57, "highest_filled_level": {"over_the_film's_valence_edge_eV": 2.75, "share_on_the_guest": 0.49}, "atoms_within_3.6_Å_of_the_guest_xyz": "O -0.74 -1.87 0.68; O 0.16 -0.68 -2.01; O 0.91 1.96 0.40; O -1.86 0.60 1.12; O 2.09 -0.79 0.35; O 0.55 0.10 2.24; O -2.25 -0.31 -1.23; Si 2.11 -0.36 1.99; Si -1.41 -1.11 -2.39; Si -3.01 0.53 -0.06; Mg -1.23 -0.84 2.69; Mg -0.37 3.13 -0.96; Ca -0.74 2.22 2.44; Ca 2.39 -1.41 -2.13; Si -0.41 -3.44 0.84"}, "cell 2": {"from_its_crystal_eV": -2.84, "charge_correction_in_that_eV": 1.48, "film's_bonds_changed": {"broken": {"Ca–O": 23, "Mg–O": 13, "Si–O": 6}, "made": {"Ca–O": 28, "Mg–O": 16, "Si–O": 5}}, "neighbours_Å": "O 2.06, O 2.12, O 2.17, O 2.21, O 2.29, O 2.38", "guest's_Bader_charge_e": 2.29, "cell's_moment_μB": 1.0, "guest's_Hirshfeld_moment_μB": 0.63, "highest_filled_level": {"over_the_film's_valence_edge_eV": 2.75, "share_on_the_guest": 0.56}, "atoms_within_3.6_Å_of_the_guest_xyz": "O -1.48 -0.90 1.13; O -0.74 1.93 -0.47; O 0.79 -2.02 0.01; O -0.26 -0.76 -2.06; O 1.78 0.50 -1.35; O 0.40 1.06 2.09; Si 1.14 -0.24 -2.63; Si -1.16 -2.00 2.27; Si -2.33 2.20 -0.77; O -3.18 0.98 -0.06; Si 0.78 0.04 3.28; O 0.23 -1.50 3.02; Mg -0.62 -3.38 -0.29; Ca 1.05 3.16 0.88; Si 2.23 -2.68 0.13"}}}, "+4": {"mean_from_its_crystal_eV": {"r²SCAN": -3.3, "r²SCAN+rVV10": -3.6, "PBEsol": -3.17}, "mean_from_the_free_atom_eV": {"r²SCAN": -8.97, "r²SCAN+rVV10": -9.56, "PBEsol": -9.96, "HSE06": -10.09, "DD-PBE0": -11.13}, "r²SCAN_lowest_sites": {"cell 1": {"from_its_crystal_eV": -3.1, "charge_correction_in_that_eV": 2.92, "film's_bonds_changed": {"broken": {"Ca–O": 10, "Mg–O": 1}, "made": {"Ca–O": 10}}, "neighbours_Å": "O 2.03, O 2.10, O 2.13, O 2.17, O 2.21, O 2.28, O 2.45", "guest's_Bader_charge_e": 2.7, "cell's_moment_μB": 0, "lowest_empty_level": {"over_the_film's_valence_edge_eV": 3.16, "share_on_the_guest": 0.3}, "atoms_within_3.6_Å_of_the_guest_xyz": "O -0.65 -1.81 0.65; O 0.20 -0.55 -2.01; O 0.70 2.01 0.14; O 2.00 -0.75 0.34; O -1.81 0.68 1.07; O 0.56 0.22 2.20; O -2.12 -0.15 -1.23; Si 2.11 -0.30 1.97; Si -1.36 -1.01 -2.43; Si -3.01 0.62 -0.08; Mg -1.23 -0.75 2.72; Ca -0.80 2.33 2.43; Si -0.38 -3.40 0.82; Ca 2.43 -1.32 -2.20"}, "cell 2": {"from_its_crystal_eV": -3.5, "charge_correction_in_that_eV": 2.8, "film's_bonds_changed": {"broken": {"Ca–O": 24, "Mg–O": 14, "Si–O": 6}, "made": {"Ca–O": 28, "Mg–O": 16, "Si–O": 5}}, "neighbours_Å": "O 2.00, O 2.05, O 2.10, O 2.16, O 2.18, O 2.26", "guest's_Bader_charge_e": 2.77, "cell's_moment_μB": 0, "lowest_empty_level": {"over_the_film's_valence_edge_eV": 2.98, "share_on_the_guest": 0.41}, "atoms_within_3.6_Å_of_the_guest_xyz": "O -1.35 -0.87 1.21; O -0.72 1.87 -0.42; O 0.95 -1.87 0.12; O 0.83 0.78 1.84; O -0.18 -0.75 -2.04; O 1.81 0.53 -1.25; Si 1.25 -0.22 -2.58; Si -2.30 2.20 -0.67; Si -1.02 -1.98 2.37; O -3.11 0.97 0.06; Si 0.96 0.07 3.30; Mg -0.36 -3.43 -0.18; O 0.30 -1.44 3.20; Si 2.36 -2.61 0.29; Ca 1.21 3.17 1.00; O -1.94 -2.77 -1.20"}}}}, "run_times": ["the guest's starting places, by geometry alone, 2 runs: 11 to 25 s each on 4 vCPUs (AMD EPYC 9755).", "relaxations with a learned potential, and not DFT, 20 runs (111 atoms): 7 to 47 s each on one shared H100.", "relaxations at each charge, in r²SCAN at the searches' cutoff, in our DFT code, 2 runs (111 atoms): 163 to 196 s each on one H100.", "relaxations at each charge, in r²SCAN at the searches' cutoff, in our DFT code, 11 runs (111 atoms): 216 to 867 s each on 4 vCPUs (AMD EPYC 9755).", "single points in r²SCAN, then r²SCAN+rVV10, then PBEsol, with the search for lower states, in our DFT code, 12 runs (110 to 111 atoms): 50 to 357 s each on 8 vCPUs (AMD EPYC, AMD EPYC 9755, Intel Xeon).", "single points in HSE06, then DD-PBE0, with the search for lower states, in our DFT code, 2 runs (110 atoms): 20 to 23 s each on one H200.", "relaxations of the film with the guest taken out, in r²SCAN at the searches' cutoff, in our DFT code, 2 runs (110 atoms): 1,145 to 1,594 s each on 4 vCPUs (AMD EPYC 9755).", "single points in r²SCAN, with the search for lower states, in our DFT code, 2 runs (110 atoms): 257 to 265 s each on 8 vCPUs (AMD EPYC 9755).", "single points in HSE06, then DD-PBE0, with the search for lower states, in our DFT code, 10 runs (111 atoms): 16 to 36 s each on one H100.", "the free atom in r²SCAN, in our DFT code (1 atoms): 1,480 s on 8 vCPUs (AMD EPYC 9755).", "the free atom in r²SCAN+rVV10, in our DFT code (1 atoms): 1,393 s on 8 vCPUs (AMD EPYC 9755).", "the free atom in PBEsol, in our DFT code (1 atoms): 1,204 s on 8 vCPUs (AMD EPYC 9755).", "the free atom in HSE06, in our DFT code (1 atoms): 2,988 s on 8 vCPUs (AMD EPYC 9755).", "the free atom in DD-PBE0, in our DFT code (1 atoms): 1,922 s on 8 vCPUs (AMD EPYC 9755).", "the guest's own crystal, relaxed in r²SCAN, in our DFT code (2 atoms): 22 s on 8 vCPUs (AMD EPYC 9755).", "the guest's own crystal, relaxed in r²SCAN+rVV10, in our DFT code (2 atoms): 23 s on 8 vCPUs (AMD EPYC 9755).", "the guest's own crystal, relaxed in PBEsol, in our DFT code (2 atoms): 19 s on 8 vCPUs (AMD EPYC 9755)."]}